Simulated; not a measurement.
{"formula": "Rb2PtBr2F4", "space_group": "I4/mmm", "property": "relaxed structure and formation energy", "method": {"name": "r²SCAN", "program": "dft", "known_error": "On oxides and halides in our tests, it missed measured formation enthalpies by 0.07 eV per atom and volumes by 1% on average. Its competing phases and elements may have used any of our builds. Put on one zero, their energies agreed within 0.13 meV per atom in nine of ten, but about one magnetic run in fifty ended in another state."}, "notes": ["A learned potential took the relaxation's first steps, and DFT finished it. No distortion of lower symmetry was looked for, except any that an order of spins or orbitals brings, so the crystal may be unstable against one.", "The values with spin–orbit coupling rest on a further run, with no atom moved. All the others leave it out.", "The hull is built from a list of measured and predicted phases of these elements, in the same method. Most of those were relaxed by a learned potential and then loosely by DFT, which in a few left the potential's cell as it was.", "In our tests the cohesive energies of 22 transition metals missed by 0.4 eV per atom on average, and a compound carries its elements' errors in proportion.", "The formation energy is relative to bcc Rb, fcc Pt, solid Br₂ and F₂ molecules.", "Our list of phases has no other structure of this formula, so none was compared.", "In our tests on compounds of Rh, Ir, Pd, Pt or Au with oxygen or a halogen, the gap in r²SCAN was typically 30 to 50% narrower than HSE06's, which may itself be too wide.", "With spin–orbit coupling a gap in r²SCAN is usually too narrow, so it needn't be nearer the real one than the gap without."], "structure": {"cell": {"a": 6.909, "c": 8.39}, "sites": [["Rb", "4d", 0, 0.5, 0.25], ["Pt", "2a", 0, 0, 0], ["Br", "4e", 0, 0, 0.2929], ["F", "8h", 0.2005, 0.2005, 0]], "relaxed_in": "r²SCAN", "before_relaxation": {"source": "a calculated one from the Alexandria database", "space_group": "I4/mmm", "cell": {"a": 7.045, "c": 8.519}, "sites": [["Rb", "4d", 0, 0.5, 0.25], ["Pt", "2a", 0, 0, 0], ["Br", "4e", 0, 0, 0.291], ["F", "8h", 0.2001, 0.2001, 0]]}}, "values": {"formation_energy_eV_per_atom": -1.946, "energy_above_hull_meV_per_atom": 47, "cohesive_energy_eV_per_atom": 3.43, "band_gap_eV": 1.74, "gap_is_direct": true, "least_direct_gap_eV": 1.74, "density_g_per_cm3": 4.99, "volume_Å3_per_atom": 22.25, "magnetic_order": "none", "formation_energy_with_spin_orbit_eV_per_atom": -1.956, "band_gap_with_spin_orbit_eV": 1.52, "least_direct_gap_with_spin_orbit_eV": 1.52, "dimensions_of_bonding": 3, "is_polar": false, "nearest_neighbours_Å": {"Pt–F": 1.96, "Pt–Br": 2.46, "Rb–F": 3.26}, "neighbours": {"Rb": "8 F at 3.26 Å and 4 Br at 3.47 Å [distorted RbF₈Br₄ cuboctahedron]", "Pt": "4 F at 1.96 Å and 2 Br at 2.46 Å [PtF₄Br₂ octahedron]", "Br": "1 Pt at 2.46 Å and 4 Rb at 3.47 Å", "F": "1 Pt at 1.96 Å and 4 Rb at 3.26 Å"}, "lowest_mixture_of_other_formulas": [{"formula": "Rb2PtF6", "space_group": "P-3m1", "share_of_atoms": 0.667, "formation_energy_eV_per_atom": -2.391, "structure_is_from": "the Materials Project"}, {"formula": "Rb2PtBr6", "space_group": "Fm-3m", "share_of_atoms": 0.333, "formation_energy_eV_per_atom": -1.196, "structure_is_by_analogy": true}], "energy_above_that_mixture_meV_per_atom": 47}, "notes_on_the_results": {"notes": ["No moments survive from a start with parallel spins.", "The band gap is direct, at the zone-boundary point k = (0, 0, 1). Here k is in the reciprocal axes of the conventional cell."]}, "run_times": {"relaxation_and_ground_state": ["The learned potential PET-MAD, first guess at the structure, which DFT may not use (9 atoms): 11 s on 4 vCPUs (AMD EPYC).", "r²SCAN single point, 3 runs (9 atoms): from 5 s (3×3×3 k-mesh) to 9 s (192 k-points) on 4 vCPUs (Intel Xeon), summing to 23 s.", "r²SCAN relaxation (9 atoms, 75 k-points, 6 steps): 17 s on 4 vCPUs (Intel Xeon).", "r²SCAN single point with band energies, 2 runs (9 atoms, 75 k-points): 9 s (bands at 12 k-points) and 15 s (bands at 59 k-points) on 4 vCPUs (Intel Xeon).", "r²SCAN+SOC single point with band energies (9 atoms, 3×3×3 k-mesh, bands at 9 k-points): 11 s on 4 vCPUs (Intel Xeon).", "r²SCAN+SOC single point with band energies (9 atoms, 3×3×3 k-mesh, with a search for the band edges over many further k-points): 5 s on 16 vCPUs (Intel Xeon).", "Together these used 7.1 vCPU-minutes."]}}